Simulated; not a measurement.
{"formula": "C13H12Br2N2OZn", "space_group": "P-1", "property": "electric field gradients and quadrupole couplings", "method": {"name": "r²SCAN+rVV10", "program": "dft", "known_error": "In our tests on 74 crystals, 83 quadrupole couplings of various elements lay typically 10% from the measured ones, and within 25% four times in five, though small ones can be far off."}, "notes": ["The gradients are for atoms at rest. Vzz is the tensor's principal value of largest size. A coupling is the size of eQVzz/h, for the isotope's tabulated quadrupole moment Q (Stone, IAEA, INDC(NDS)-0833, 2021). A site's number counts its element's sites in the structure's order.", "Our tests had no ²H, and no ¹⁴N in a molecule. Where water or a CH₃, NH₃ or NH₄ group turns, a measured coupling is an average, and can be far smaller.", "The remaining notes are on the crystal's structure and ground state.", "In a crystal of molecules, the gap in r²SCAN+rVV10 was typically 35 to 45% narrower than by G₀W₀ in our tests."], "caution": "Some of these results are doubtful; see the notes after them.", "values": {"sites": {"N1": {"Vzz_1e21_V_per_m2": 4.66, "asymmetry": 0.13, "isotope": "14N", "quadrupole_coupling_size_MHz": 2.3, "highest_NQR_line_MHz": 1.8}, "N2": {"Vzz_1e21_V_per_m2": -6.25, "asymmetry": 0.05, "isotope": "14N", "quadrupole_coupling_size_MHz": 3.09, "highest_NQR_line_MHz": 2.36}, "H1": {"Vzz_1e21_V_per_m2": 2.66, "asymmetry": 0.07, "isotope": "2H", "quadrupole_coupling_size_MHz": 0.184, "highest_NQR_line_MHz": 0.141}, "H2": {"Vzz_1e21_V_per_m2": 2.86, "asymmetry": 0.05, "isotope": "2H", "quadrupole_coupling_size_MHz": 0.198, "highest_NQR_line_MHz": 0.151}, "H3": {"Vzz_1e21_V_per_m2": 2.85, "asymmetry": 0.04, "isotope": "2H", "quadrupole_coupling_size_MHz": 0.197, "highest_NQR_line_MHz": 0.15}, "H4": {"Vzz_1e21_V_per_m2": 2.6, "asymmetry": 0.14, "isotope": "2H", "quadrupole_coupling_size_MHz": 0.18, "highest_NQR_line_MHz": 0.141}, "H5": {"Vzz_1e21_V_per_m2": 2.65, "asymmetry": 0.08, "isotope": "2H", "quadrupole_coupling_size_MHz": 0.183, "highest_NQR_line_MHz": 0.141}, "H6": {"Vzz_1e21_V_per_m2": 2.78, "asymmetry": 0.07, "isotope": "2H", "quadrupole_coupling_size_MHz": 0.192, "highest_NQR_line_MHz": 0.147}, "H7": {"Vzz_1e21_V_per_m2": 2.75, "asymmetry": 0.03, "isotope": "2H", "quadrupole_coupling_size_MHz": 0.19, "highest_NQR_line_MHz": 0.144}, "H8": {"Vzz_1e21_V_per_m2": 2.77, "asymmetry": 0.06, "isotope": "2H", "quadrupole_coupling_size_MHz": 0.192, "highest_NQR_line_MHz": 0.147}, "H9": {"Vzz_1e21_V_per_m2": 2.93, "asymmetry": 0.06, "isotope": "2H", "quadrupole_coupling_size_MHz": 0.202, "highest_NQR_line_MHz": 0.155}, "H10": {"Vzz_1e21_V_per_m2": 2.77, "asymmetry": 0.07, "isotope": "2H", "quadrupole_coupling_size_MHz": 0.191, "highest_NQR_line_MHz": 0.147}, "H11": {"Vzz_1e21_V_per_m2": 2.88, "asymmetry": 0.07, "isotope": "2H", "quadrupole_coupling_size_MHz": 0.199, "highest_NQR_line_MHz": 0.153}, "H12": {"Vzz_1e21_V_per_m2": 2.9, "asymmetry": 0.07, "isotope": "2H", "quadrupole_coupling_size_MHz": 0.2, "highest_NQR_line_MHz": 0.154}, "Zn": {"Vzz_1e21_V_per_m2": 4.09, "asymmetry": 0.49, "isotope": "67Zn", "quadrupole_coupling_size_MHz": 12.1, "highest_NQR_line_MHz": 3.48}, "C1": {"Vzz_1e21_V_per_m2": -2.14, "asymmetry": 0.91}, "C2": {"Vzz_1e21_V_per_m2": 4.0, "asymmetry": 0.37}, "C3": {"Vzz_1e21_V_per_m2": 2.95, "asymmetry": 0.13}, "C4": {"Vzz_1e21_V_per_m2": -2.42, "asymmetry": 0.47}, "C5": {"Vzz_1e21_V_per_m2": 3.01, "asymmetry": 0.1}, "C6": {"Vzz_1e21_V_per_m2": 3.42, "asymmetry": 0.11}, "C7": {"Vzz_1e21_V_per_m2": 2.18, "asymmetry": 0.83}, "C8": {"Vzz_1e21_V_per_m2": 4.26, "asymmetry": 0.07}, "C9": {"Vzz_1e21_V_per_m2": 3.32, "asymmetry": 0.21}, "C10": {"Vzz_1e21_V_per_m2": 3.26, "asymmetry": 0.84}, "C11": {"Vzz_1e21_V_per_m2": 3.19, "asymmetry": 0.09}, "C12": {"Vzz_1e21_V_per_m2": 2.94, "asymmetry": 0.13}, "C13": {"Vzz_1e21_V_per_m2": 3.01, "asymmetry": 0.16}, "O": {"Vzz_1e21_V_per_m2": 24.0, "asymmetry": 0.38, "isotope": "17O", "quadrupole_coupling_size_MHz": 14.8, "highest_NQR_line_MHz": 4.33}, "Br1": {"Vzz_1e21_V_per_m2": 26.9, "asymmetry": 0.12, "Vzz_axis": "towards a neighbouring Zn", "isotope": "79Br", "quadrupole_coupling_size_MHz": 201, "highest_NQR_line_MHz": 101}, "Br2": {"Vzz_1e21_V_per_m2": 23.2, "asymmetry": 0.02, "Vzz_axis": "towards a neighbouring Zn", "isotope": "79Br", "quadrupole_coupling_size_MHz": 173, "highest_NQR_line_MHz": 86.6}}}, "structure": {"cell": {"a": 7.12, "b": 8.022, "c": 12.641, "alpha": 85.46, "beta": 81.95, "gamma": 83.39}, "sites": [["N", "2i", 0.0455, 0.1676, 0.2326], ["N", "2i", 0.1752, 0.273, 0.4289], ["H", "2i", -0.0123, 0.1949, 0.0774], ["H", "2i", 0.028, 0.4742, 0.8835], ["H", "2i", 0.1021, 0.401, 0.6787], ["H", "2i", 0.1679, 0.9146, 0.6625], ["H", "2i", 0.1851, 0.9053, 0.8314], ["H", "2i", 0.1877, 0.1928, 0.8398], ["H", "2i", 0.212, 0.7147, 0.3236], ["H", "2i", 0.2682, 0.8349, 0.4905], ["H", "2i", 0.3181, 0.4899, 0.0517], ["H", "2i", 0.3427, 0.3835, 0.5179], ["H", "2i", 0.3418, 0.0189, 0.069], ["H", "2i", 0.5026, 0.7375, 0.0273], ["Zn", "2i", 0.387, 0.2393, 0.3051], ["C", "2i", 0.0059, 0.2141, 0.4254], ["C", "2i", 0.0332, 0.899, 0.8561], ["C", "2i", 0.0365, 0.2083, 0.8696], ["C", "2i", 0.04, 0.8508, 0.67], ["C", "2i", 0.0537, 0.6334, 0.1059], ["C", "2i", 0.0697, 0.3462, 0.6088], ["C", "2i", 0.0668, 0.931, 0.1173], ["C", "2i", 0.103, 0.7175, 0.3929], ["C", "2i", 0.1351, 0.7843, 0.4858], ["C", "2i", 0.2051, 0.3375, 0.5186], ["C", "2i", 0.2477, 0.6136, 0.0688], ["C", "2i", 0.2611, 0.9109, 0.0788], ["C", "2i", 0.351, 0.7526, 0.0553], ["O", "2i", 0.1979, 0.2438, 0.2017], ["Br", "2i", 0.4175, 0.545, 0.7287], ["Br", "2i", 0.4775, 0.0431, 0.6802]], "relaxed_in": "r²SCAN+rVV10", "starting_structure": "a measured one from the Crystallography Open Database"}, "ground_state": {"method": "r²SCAN+rVV10", "program": "dft", "energy_above_hull_meV_per_atom": 255, "magnetic_order": "none"}, "notes_on_the_results": {"notes": ["By Löwdin's projections, Br1's p orbital along the axis of Vzz holds 1.76 electrons, and the two across it 1.96 each on average; Br2's p orbital along the axis of Vzz holds 1.78 electrons, and the two across it 1.94 each on average. These counts move charge from anions to cations, so they compare only between sites with like neighbours, and to about 0.03 electron. In our tests such counts followed large changes of a gradient, but not always those of about 10%.", "Where the asymmetry is near 1, Vzz's sign and axis say little.", "The remaining notes are on the crystal's structure and ground state.", "Its volume ends 5% smaller than in the measured structure from which it began. The calculation leaves out thermal and zero-point expansion."]}, "run_times": {"this_property": ["r²SCAN+rVV10 single point with electric field gradients (62 atoms, 72 k-points): 64 s on 16 vCPUs (Intel Xeon).", "r²SCAN+rVV10 single point (62 atoms, 72 k-points): 77 s on 16 vCPUs (Intel Xeon).", "Together these used 38 vCPU-minutes."]}}